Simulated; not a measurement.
{"formula": "La2Ni4ZnP3", "space_group": "P-4m2", "property": "plasma frequency and Fermi velocity", "method": {"name": "r²SCAN", "program": "The DFT code and BoltzTraP2 26.3.1", "known_error": "In our tests on 28 metals, its plasma frequencies missed the measured ones by 13% in the median and were mostly too high, most of all in the magnets Fe and FeSn, at 1.7 and 2.6 times the measured."}, "notes": ["BoltzTraP2 interpolated the bands from 324 irreducible k-points. The sums over the Fermi surface are at 300 K, without spin–orbit coupling. The plasma frequency is Drude's, unscreened. All electrons are taken to have one mean free path λ, which isn't calculated. Correlations that make electrons heavier are left out."], "values": {"plasma_frequency_eV": 3.49, "rms_fermi_velocity_1e5_m_per_s": 3.53, "resistivity_times_mean_free_path_1e-16_ohm_m2": 15.8, "lowest_plasma_frequency_eV": 2.71, "highest_plasma_frequency_eV": 3.82, "resistivity_times_mean_free_path_along_best_axis_1e-16_ohm_m2": 13.1, "resistivity_times_mean_free_path_along_worst_axis_1e-16_ohm_m2": 26.8}, "structure": {"cell": {"a": 4.062, "c": 9.433}, "sites": [["La", "2g", 0, 0.5, 0.2438], ["Ni", "1a", 0, 0, 0], ["Ni", "1b", 0.5, 0.5, 0], ["Ni", "2g", 0, 0.5, 0.6258], ["Zn", "1c", 0.5, 0.5, 0.5], ["P", "1d", 0, 0, 0.5], ["P", "2g", 0, 0.5, 0.8733]], "relaxed_in": "r²SCAN", "starting_structure": "a calculated one from the Alexandria database"}, "ground_state": {"method": "r²SCAN", "program": "dft", "energy_above_hull_meV_per_atom": 58, "magnetic_order": "none"}, "notes_on_the_results": {"notes": ["The plasma frequency is 3.82 eV in the ab plane and 2.71 along c, with a root mean square of 3.49. On their own k-mesh, these sums have 0.58 states per eV and atom at the Fermi level.", "The resistivity times λ is 13.1 × 10⁻¹⁶ Ω m² in the ab plane and 26.8 along c, with a harmonic mean of 15.8."]}, "run_times": {"this_property": ["r²SCAN single point with band energies (10 atoms, 294 k-points, bands at 60 k-points): 20 s on 4 vCPUs (AMD EPYC).", "r²SCAN single point with band energies, 4 runs (10 atoms, 294 k-points): from 14 s (bands at 135 k-points) to 56 s (bands at 320 k-points) on 16 vCPUs, summing to 1.9 min.", "BoltzTraP2, band interpolation and Boltzmann transport, 3 runs (10 atoms, 6 bands): from 4 s (60 irreducible k-points) to 5 s (135 irreducible k-points) on 4 vCPUs (AMD EPYC), summing to 13 s.", "Together these used 32 vCPU-minutes."]}}